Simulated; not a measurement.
{"material": "amorphous AlN", "defect": "As in place of Al", "method": "These results are calculated by density functional theory, in the hybrid HSE06 unless a key names another functional. The film is modelled by 6 periodic cells, with no surface, which were chosen from 12 for a low energy and a wide gap. First the learned potential PET-MAD-S 1.6 quenched them from the melt at about 100 K/ps, with springs to keep hot anions from pairing. r²SCAN then aged each by keeping whichever of over 100 local disturbances lowered it, and r²SCAN+rVV10 relaxed it to zero stress. Plain r²SCAN then relaxed its atoms once more. Each site is a random Al atom of a cell. The film only relaxes about the defect, and isn't melted or annealed with it, so an impurity that was there during growth may be bonded otherwise. Our plane-wave PAW DFT code relaxed each charge at fixed volume and spin, first in r²SCAN (500 eV) from distorted starts and from the neighbouring charges' structures, and then in HSE06 (450 eV) from the best of those, at the k-point (¼, ¼, ¼), with Γ too for the band edges. Spin–orbit coupling and zero-point motion are left out. Charged cells have Kumagai and Oba's correction, and vertical levels that of Gake et al., both in our own code, with the film's dielectric constants from perturbation theory in r²SCAN, at Γ in one to three of its cells.", "known_error": "In our tests, mostly on vacancies, H and main-group guests in oxides and nitrides, a site's thermodynamic level in HSE06 moved by 0.05 eV in VASP at the same structures (root mean square), by 0.2 in a cell four times as large, and by 0.2 with 60% more starts, which moved a mean of six sites by 0.1. Most hardly moved, and a few by 1 eV or more. Those starts moved HSE06's vertical levels by 0.4 eV, and formation energies in both HSE06 and r²SCAN by 0.2, apart from two sites in Si₃N₄. Where we compared them, HSE06's gaps of such cells lay from about 1.5 eV under measured ones (SiO₂ and AlN) to about 1 over (Nb₂O₅), so whether a level near an edge is in a real film's gap isn't settled.", "check_against_measurements": "We found no measured level of an identified defect in an amorphous nitride. In HSE06, eleven vertical levels in amorphous oxides were 0.9 eV from measured absorption, photoemission and detrapping energies (root mean square), which misses our bar of 0.6, though an absorption also has the attraction that these leave out. The error in a change was 1.2 eV, against 2.1 for predicting none. HSE06's thermodynamic levels in two silicate glasses failed against redox potentials in melts: under 80% of pairs were in order, and changes were worse than predicting none. A melt compensates each charge and these cells don't, and the errors follow the defect's charge, by about 1 eV for each unit.", "definitions": "A level is the Fermi level at which two relaxed charges are equal in energy, whatever barrier lies between them. A vertical level keeps the atoms of its first charge, and has no attraction between electron and hole. Each method's edges are its own highest filled and lowest empty levels of the same cell with nothing added. They can be tail states, and they and the film's own traps can lie on the miscoordinated atoms that a fast quench leaves. U is the level at which a charge gains an electron less that at which it loses one. It is given only at sites where every carrier is on or beside the defect, and the spin on the As changes in both steps with no bond between anions made or broken, so its mean needn't be the difference of the mean levels. A carrier counts as spread if under about half of it lies in a sphere of 15 atoms' volume. So small a cell can't hold a shallow, hydrogen-like state. A state with no unpaired electron is spin-restricted. Each method has its own state of each charge, which is the lowest that it found, except that one with a spread carrier has to be 0.7 eV lower to count, and one with a carrier trapped elsewhere 0.5 eV. Charges that weren't tried can be lower, as the film itself can trap further carriers. A bond is any contact within 0.45 Å of the covalent radii's sum that no third atom bridges at over 80°. Formation energies have the Fermi level at the method's own valence edge, and exchange atoms with black As and fcc Al. They leave out what the glass itself gained, where undoing the defect shows a gain. If the As held all the change, its formal valence would be the charge plus 3.", "charges_tried": ["+2", "+1", "0", "−1"], "sites": 6, "levels": [{"charges": "+2/+1", "above_valence_edge_in_hse06_ev": {"mean": 1.68, "standard_deviation": 0.46, "sites": 6}, "below_conduction_edge_in_hse06_ev": {"mean": 1.84, "standard_deviation": 0.41, "sites": 6}, "above_valence_edge_by_site_in_hse06_ev": [2.21, 1.81, 1.77, 1.74, 1.73, 0.82], "above_valence_edge_in_r2scan_ev": {"mean": 0.94, "standard_deviation": 0.43, "sites": 6}}, {"charges": "+1/0", "above_valence_edge_in_hse06_ev": {"mean": 1.28, "standard_deviation": 0.48, "sites": 6}, "below_conduction_edge_in_hse06_ev": {"mean": 2.24, "standard_deviation": 0.41, "sites": 6}, "above_valence_edge_by_site_in_hse06_ev": [1.85, 1.0, 0.96, 1.63, 1.6, 0.64], "above_valence_edge_in_r2scan_ev": {"mean": 0.76, "standard_deviation": 0.44, "sites": 6}}, {"charges": "0/−1", "above_valence_edge_in_hse06_ev": {"mean": 3.37, "standard_deviation": 0.28, "sites": 6}, "below_conduction_edge_in_hse06_ev": {"mean": 0.14, "standard_deviation": 0.25, "sites": 6}, "above_valence_edge_by_site_in_hse06_ev": [3.82, 3.58, 3.38, 3.06, 3.21, 3.18], "above_valence_edge_in_r2scan_ev": {"mean": 2.68, "standard_deviation": 0.25, "sites": 6}, "notes_on_hse06": ["At 2 of the 6 sites it lies above the conduction edge, so charge −1 is at best metastable."]}, {"charges": "+2/0", "above_valence_edge_in_hse06_ev": {"mean": 1.48, "standard_deviation": 0.44, "sites": 6}, "below_conduction_edge_in_hse06_ev": {"mean": 2.04, "standard_deviation": 0.38, "sites": 6}, "above_valence_edge_by_site_in_hse06_ev": [2.03, 1.4, 1.37, 1.68, 1.66, 0.73], "above_valence_edge_in_r2scan_ev": {"mean": 0.85, "standard_deviation": 0.4, "sites": 6}}], "vertical_levels": [{"from_charge": "+2", "to_charge": "+1", "above_valence_edge_in_hse06_ev": {"mean": 2.81, "standard_deviation": 0.84, "sites": 2}, "below_conduction_edge_in_hse06_ev": {"mean": 0.73, "standard_deviation": 0.75, "sites": 2}, "above_valence_edge_by_site_in_hse06_ev": [null, null, null, 3.4, null, 2.21], "notes_on_hse06": ["At 4 of the 6 sites there is no value, as a carrier lay away from the defect, the orbital nearest the gap wasn't the defect's, the changed state wasn't found on it, or a calculation failed. The mean leaves such sites out."]}, {"from_charge": "+1", "to_charge": "+2", "above_valence_edge_in_hse06_ev": {"mean": -0.09, "standard_deviation": 0.29, "sites": 6}, "below_conduction_edge_in_hse06_ev": {"mean": 3.6, "standard_deviation": 0.2, "sites": 6}, "above_valence_edge_by_site_in_hse06_ev": [0.36, -0.38, -0.27, 0.13, -0.06, -0.31], "notes_on_hse06": ["At 4 of the 6 sites it lies within the valence band."]}, {"from_charge": "+1", "to_charge": "0", "above_valence_edge_in_hse06_ev": {"mean": 2.37, "standard_deviation": 0.4, "sites": 6}, "below_conduction_edge_in_hse06_ev": {"mean": 1.14, "standard_deviation": 0.32, "sites": 6}, "above_valence_edge_by_site_in_hse06_ev": [2.89, 2.1, 2.27, 2.71, 2.46, 1.82]}, {"from_charge": "0", "to_charge": "+1", "above_valence_edge_in_hse06_ev": {"mean": 0.61, "standard_deviation": 0.5, "sites": 3}, "below_conduction_edge_in_hse06_ev": {"mean": 2.99, "standard_deviation": 0.39, "sites": 3}, "above_valence_edge_by_site_in_hse06_ev": [1.05, 0.07, null, 0.72, null, null], "notes_on_hse06": ["At 3 of the 6 sites there is no value, as a carrier lay away from the defect, the orbital nearest the gap wasn't the defect's, the changed state wasn't found on it, or a calculation failed. The mean leaves such sites out."]}, {"from_charge": "−1", "to_charge": "0", "above_valence_edge_in_hse06_ev": {"mean": 1.57, "standard_deviation": 0.56, "sites": 6}, "below_conduction_edge_in_hse06_ev": {"mean": 1.94, "standard_deviation": 0.55, "sites": 6}, "above_valence_edge_by_site_in_hse06_ev": [1.74, 2.48, 0.76, 1.35, 1.56, 1.54]}], "u_by_charge_in_hse06_ev": {"+1": {"mean": -0.4, "standard_deviation": 0.33, "sites": 6}, "0": {"mean": 2.09, "standard_deviation": 0.49, "sites": 6}}, "states_in_hse06": [{"charge": "+2", "sites_where_it_is_the_lowest_of_the_charges_tried_somewhere_in_the_gap": 6, "sites_by_unpaired_electrons": {"0": 6}, "bonds_of_the_added_As": {"N": {"mean_number": 4.2, "mean_length_angstrom": 1.86}}, "formation_energy_in_r2scan_ev": {"mean": 2.85, "standard_deviation": 0.55, "sites": 6}}, {"charge": "+1", "sites_by_where_its_carriers_lie": {"on or beside the defect": 6}, "sites_where_it_is_the_lowest_of_the_charges_tried_somewhere_in_the_gap": 0, "sites_by_unpaired_electrons": {"1": 6}, "sites_by_element_with_most_spin": {"N": 6}, "spin_on_the_added_As_where_the_state_has_unpaired_electrons": {"mean": 0.23, "standard_deviation": 0.04, "sites": 6}, "bonds_of_the_added_As": {"N": {"mean_number": 3.2, "mean_length_angstrom": 1.89}}, "formation_energy_in_r2scan_ev": {"mean": 3.79, "standard_deviation": 0.3, "sites": 6}}, {"charge": "0", "sites_by_where_its_carriers_lie": {"on or beside the defect": 6}, "sites_where_it_is_the_lowest_of_the_charges_tried_somewhere_in_the_gap": 6, "sites_by_unpaired_electrons": {"0": 6}, "bonds_of_the_added_As": {"N": {"mean_number": 3.0, "mean_length_angstrom": 1.91}, "Al": {"mean_number": 0.2, "mean_length_angstrom": 2.7}}, "formation_energy_in_r2scan_ev": {"mean": 4.55, "standard_deviation": 0.59, "sites": 6}}, {"charge": "−1", "sites_by_where_its_carriers_lie": {"on or beside the defect": 6}, "sites_where_it_is_the_lowest_of_the_charges_tried_somewhere_in_the_gap": 4, "sites_by_unpaired_electrons": {"1": 6}, "sites_by_element_with_most_spin": {"As": 6}, "spin_on_the_added_As_where_the_state_has_unpaired_electrons": {"mean": 0.47, "standard_deviation": 0.12, "sites": 6}, "bonds_of_the_added_As": {"N": {"mean_number": 2.5, "mean_length_angstrom": 2.0}, "Al": {"mean_number": 0.7, "mean_length_angstrom": 2.6}}, "formation_energy_in_r2scan_ev": {"mean": 7.24, "standard_deviation": 0.61, "sites": 6}}], "film": {"cells": 6, "atoms_in_a_cell": {"Al": 54, "N": 54}, "atoms_of_all_its_cells_by_number_of_bonds_in_r2scan": {"Al": {"3": 6, "4": 301, "5": 17}, "N": {"3": 14, "4": 291, "5": 19}}, "density_in_r2scan_rvv10_g_per_cm3": 3.12, "static_dielectric_constant_in_r2scan": 9.81, "electronic_dielectric_constant_in_r2scan": 4.37, "gap_in_hse06_ev": 3.52, "gap_in_r2scan_ev": 2.77, "cells_found_to_trap_one_hole_stably_with_nothing_added_in_hse06": "6 of 6", "level_of_that_hole_above_valence_edge_in_hse06_ev": {"mean": 0.6, "standard_deviation": 0.09, "sites": 6}, "cells_found_to_trap_one_electron_stably_with_nothing_added_in_hse06": "5 of 6", "level_of_that_electron_above_valence_edge_in_hse06_ev": {"mean": 3.32, "standard_deviation": 0.23, "sites": 6}}, "run_times": ["a batch of r²SCAN relaxations in our DFT code, 115 runs (108 atoms): 9 to 838 s each on 16 vCPUs (AMD EPYC, Intel Xeon).", "a batch of r²SCAN single points in our DFT code, 6 runs (108 atoms): 7 to 10 s each on 16 vCPUs (AMD EPYC).", "a batch of HSE06 relaxations in our DFT code, 36 runs (108 atoms): 36 to 361 s each on 16 vCPUs (AMD EPYC).", "a batch of HSE06 single points in our DFT code, 12 runs (108 atoms): 16 to 365 s each on 16 vCPUs (AMD EPYC)."]}